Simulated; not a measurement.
{"formula": "NbPd14In", "space_group": "P4/mmm", "property": "orbital make-up of the electronic states", "method": {"name": "r²SCAN, with Löwdin's projections of the states", "program": "our DFT code", "known_error": "In our tests on 61 crystals, our DFT code and VASP agreed within 0.05 eV on a centre and 1 point on a share nine times in ten, but another choice of orbitals often changes a share by 10 to 60% of itself, and typically moves a centre by 0.1 eV, or by 0.3 for an early metal's d and 0.7 for a metal's p."}, "notes": ["Our DFT code projects the states on free atoms' orbitals, made orthogonal by Löwdin's method, and our own script averages over energy, so counts and shares are approximate.", "A shell's centre is the mean energy of the middle 80% of its filled states, over all its element's atoms, and its marks are the means around their 10% and 90% points. Its count includes its share of the bonds, so a formally empty shell has one too.", "Energies are from the Fermi level, and states are counted down to −12 eV, or −17 for Nb 4d, In 5s and In 5p. A shell may have gaps between its marks, so its centre is a mean and needn't be a level. Weight in a distant band can pull a mark far out, and the centre too.", "Densities of states are of both spins, and are converged to about 5%, except beside narrow peaks and in dips. Those at the Fermi level are averaged over about 0.1 eV, so beside a steep edge they take in its tail.", "The rest of the states lies in shells that aren't named, such as most elements' outer s, or in no orbital, as between the atoms. Most metals' empty p shells aren't projected on, so their neighbours' counts and shares take in part of that weight.", "These states are calculated without spin–orbit coupling, which would split In 5p."], "values": {"filled_shells": {"Nb 4d": {"electrons_per_atom": 3.8, "centre_eV": -3.36, "lower_mark_eV": -5.1, "upper_mark_eV": -0.9}, "Pd 4d": {"electrons_per_atom": 9.3, "centre_eV": -2.66, "lower_mark_eV": -4.7, "upper_mark_eV": -0.7}, "In 5s": {"electrons_per_atom": 1.1, "centre_eV": -6.6, "lower_mark_eV": -7.9, "upper_mark_eV": -1.7}, "In 5p": {"electrons_per_atom": 2.0, "centre_eV": -3.87, "lower_mark_eV": -5.6, "upper_mark_eV": -1.2}}, "states_at_the_fermi_level_per_eV_per_atom": 0.86, "mean_states_per_eV_per_atom_in_ranges_from_the_fermi_level": {"−1.5 to 0 eV": 1.48, "−0.3 to 0 eV": 1.08, "0 to 0.3 eV": 0.68, "0 to 1.5 eV": 0.49}, "shares_at_the_fermi_level_percent": {"Pd 4d": 78, "Nb 4d": 6, "In 5p": 3, "In 5s": 1, "the rest": 13}, "states_at_the_fermi_level_per_eV_per_atom_of_its_element": {"Nb 4d": 0.85, "Pd 4d": 0.76, "In 5s": 0.097, "In 5p": 0.36}}, "structure": {"cell": {"a": 5.617, "c": 7.752}, "sites": [["Nb", "1a", 0, 0, 0], ["Pd", "1b", 0, 0, 0.5], ["Pd", "1d", 0.5, 0.5, 0.5], ["Pd", "2e", 0, 0.5, 0.5], ["Pd", "2f", 0, 0.5, 0], ["Pd", "8r", 0.2458, 0.2458, 0.2469], ["In", "1c", 0.5, 0.5, 0]], "relaxed_in": "r²SCAN", "starting_structure": "a calculated one from the Alexandria database"}, "ground_state": {"method": "r²SCAN", "program": "our DFT code", "energy_above_hull_meV_per_atom": 41, "magnetic_order": "none"}, "notes_on_the_results": {"notes": ["Within 1.5 eV of the Fermi level the density of states, per eV and atom and averaged over about 0.1 eV, is highest (1.88) at the lower end of that range. Within 1.5 eV of the Fermi level it is lowest (0.31) at +0.75 eV."]}, "run_times": {"this_property": ["Our DFT code, r²SCAN single point with density of states (16 atoms, 245 k-points, 1,296-point k-mesh for the density of states): 53 s on 16 vCPUs (Intel Xeon)."]}}